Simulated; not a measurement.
{"formula": "TiMn3Pd12", "space_group": "P4/mmm", "property": "electric field gradients and quadrupole couplings", "method": {"name": "r²SCAN", "program": "dft", "known_error": "In our tests on 74 crystals, none a known magnet or with a U, 83 quadrupole couplings lay typically 10% from the measured ones, but small ones can be far off, and in four salts with nearly degenerate d orbitals Fe's Mössbauer splittings were mostly 1.6 to 3 times too large."}, "notes": ["The gradients are those of the magnetic state, whose order, uneven filling of the orbitals or slight distortion can give a site a gradient or an asymmetry that the structure's symmetry forbids. An NQR line leaves out the hyperfine field of that order, which would split it.", "The remaining notes are on the crystal's structure and ground state.", "r²SCAN can give a metal moments that are too large, or that the real one lacks, and can choose the wrong order."], "caution": "Some of these results are doubtful; see the notes after them.", "structure": {"cell": {"a": 3.902, "c": 15.59}, "sites": [["Ti", "1a", 0, 0, 0], ["Mn", "1b", 0, 0, 0.5], ["Mn", "2g", 0, 0, 0.2509], ["Pd", "1c", 0.5, 0.5, 0], ["Pd", "1d", 0.5, 0.5, 0.5], ["Pd", "2h", 0.5, 0.5, 0.2487], ["Pd", "4i", 0, 0.5, 0.1223], ["Pd", "4i", 0, 0.5, 0.375]], "relaxed_in": "r²SCAN", "starting_structure": "a calculated one from the Alexandria database"}, "values": {"sites": null}, "ground_state": {"method": "r²SCAN", "program": "dft", "energy_above_hull_meV_per_atom": 4, "magnetic_order": "antiferromagnetic", "kind_of_order_is_decided_in_this_method": false}, "notes_on_the_results": {"notes": ["The gradients are for atoms at rest. Vzz is the tensor's principal value of largest size, in 10²¹ V/m², and η its asymmetry. C_Q is the size of eQVzz/h, for ⁵⁵Mn, which has spin 5/2 and Q = +330 mb (Stone, IAEA, INDC(NDS)-0833, 2021). A site's number counts its element's sites in the structure's order. None is given as a value, since a gradient at Mn didn't settle.", "The gradient at Mn1 didn't settle, since its Vzz of about +0.07 changes by 0.09 on a coarser mesh of k-points.", "At Mn2, Vzz = +0.30 along c and η = 0, so ⁵⁵Mn has C_Q = 2.37 MHz and its highest NQR line at 0.712 MHz.", "By Löwdin's projections, Mn2's d orbitals hold 5.42 electrons, and dxy + dx²−y² − (dxz + dyz)/2 − dz² is +0.01, with z along the axis of Vzz. These counts move charge from anions to cations, so they compare only between sites with like neighbours, and to about 0.03 electron. A positive imbalance makes Vzz more positive, but uneven p orbitals, which aren't counted, often outweigh it.", "Vzz at other sites: Ti −0.40, Pd1 −7.93, Pd2 −1.26, Pd3 −2.36, Pd4 −5.72, Pd5 −2.07.", "At another element's site that isn't called unsure, a coarser mesh of k-points may change the gradient by up to a quarter, or by 0.04 × 10²¹ V/m² where it is small.", "The remaining notes are on the crystal's structure and ground state.", "The magnetic order is undecided, since the lowest states are too close to rank with confidence."]}, "run_times": {"this_property": ["r²SCAN single point with electric field gradients, 2 runs (32 atoms, spin-polarised): 57 s (242 k-points) and 1.7 min (128 k-points) on 16 vCPUs.", "r²SCAN single point (32 atoms, 576 k-points, spin-polarised): 3.0 min on 16 vCPUs (AMD EPYC).", "Together these used 90 vCPU-minutes."]}}